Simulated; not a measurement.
{"formula": "KNpTiO5", "space_group": "C2/c", "property": "magnetic ground state among collinear orders", "method": {"name": "r²SCAN", "program": "dft", "known_error": "On compounds of Ce, Yb and the actinides in our tests, it told rightly whether a magnet has a net moment or is an antiferromagnet in 29 of 41, and gave moments to 30 of 43 that have no magnetic order."}, "notes": ["The moments are spins alone, and a site's is that within a sphere whose radius is about 0.4 of its atom's shortest bond.", "A label such as O1 counts that element's sites, in the structure's order.", "The values with spin–orbit coupling rest on a further run, with no atom moved and the spins started along c. All the others leave it out. A small change in an actinide's spin doesn't show that the coupling matters little.", "A partly filled 5f shell has several states in r²SCAN, and a calculation can end in one that is up to 0.1 eV per atom above the lowest, with another gap and another ranking of the magnetic orders.", "The moments on neptunium are the spins alone, without the orbital moment, which opposes the spin and is usually as large or larger. The real moments on neptunium, and their order, may be quite different, or they may vanish.", "r²SCAN puts the filled 5f levels of neptunium too high and the empty ones too low, so the real gap may be much wider than r²SCAN's, as it was by 1.5 to 2 eV in our tests of three dioxides.", "With spin–orbit coupling a gap in r²SCAN is usually too narrow, so it needn't be nearer the real one than the gap without."], "caution": "Some of these results are doubtful; see the notes after them.", "values": {"magnetic_order": "ferromagnetic", "kind_of_order_is_decided_in_this_method": false, "net_moment_μB_per_formula_unit": 2.0, "magnetisation_T": 0.18, "site_moments_μB": {"Np": 1.78, "O1": -0.09, "O2": -0.04}, "with_spin_orbit": {"sizes_of_spin_moments_μB": {"Np": 1.65}, "net_spin_moment_μB_per_formula_unit": 1.89}, "without_it_on_the_same_k_points": {"sizes_of_spin_moments_μB": {"Np": 1.78}, "net_spin_moment_μB_per_formula_unit": 2.0}, "list_of_orders": [{"order": "parallel spins", "energy_meV_per_magnetic_atom": 0}, {"order": "spins opposed in none of the Np–Np pairs at 3.96 Å, half at 6.13 Å and half at 6.38 Å", "energy_meV_per_magnetic_atom": 0.2}, {"order": "spins opposed in none of the Np–Np pairs at 3.96 Å, all at 6.13 Å and all at 6.38 Å", "energy_meV_per_magnetic_atom": 0.4}, {"order": "spins opposed in half of the Np–Np pairs at 3.96 Å, none at 6.13 Å and half at 6.38 Å", "energy_meV_per_magnetic_atom": 4.5}, {"order": "spins opposed in all of the Np–Np pairs at 3.96 Å, half at 6.13 Å and half at 6.38 Å", "energy_meV_per_magnetic_atom": 7.8}]}, "structure": {"cell": {"a": 7.463, "b": 9.729, "c": 7.929, "beta": 115.11}, "sites": [["K", "4e", 0, 0.3348, 0.25], ["Np", "4a", 0, 0, 0], ["Ti", "4e", 0, 0.6895, 0.25], ["O", "4e", 0, 0.0643, 0.25], ["O", "8f", 0.0911, 0.2, 0.6123], ["O", "8f", 0.1923, 0.4232, 0.9005]], "relaxed_in": "r²SCAN", "starting_structure": "a calculated one from the Alexandria database"}, "ground_state": {"method": "r²SCAN", "program": "dft", "energy_above_hull_meV_per_atom": 67}, "notes_on_the_results": {"notes": ["By their coarse meshes of k-points, the list's energies can be several meV off.", "The magnetic order is undecided, since the lowest states are too close to rank with confidence. One of them has opposed spins and no net moment, and the values are for another. The pairs that O bridges at over 140° are Np–O–Np at 3.96 Å (145°).", "This is the lowest state found from 11 collinear starts. The list's distances and energies, per Np, are from rougher runs with fewer k-points, on the structure relaxed from parallel spins. With the full k-points, and relaxed only where that promised a gain, the best other state lies 0.2 meV per Np higher. The gap depends on the order: in r²SCAN and on the same k-points, another state, with opposed spins and no net moment, has a gap that is 0.11 eV wider. The list leaves out further states, from +4.6 up."]}}